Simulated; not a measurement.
{"formula": "SmTe", "space_group": "Fm-3m", "property": "sound speeds, the Debye temperature, and rough estimates of the thermal conductivity", "method": {"name": "Christoffel's equation for sound, starting from the crystal as relaxed in LDA", "program": "dft", "in_general": "The elastic constants, from strained cells in the ground state's own method, give the speeds and the Debye temperature. Cahill's model gives the conductivity of a glass, and Slack's formula a rough one for the crystal, with no scattering calculated and the anharmonicity guessed from Poisson's ratio. In our test on 51 measured crystals, with r²SCAN's elastic constants, Slack's was typically off by a factor of 2.6, either way. The ground state's own program gives the stresses. Our own scripts fit the elastic constants to them, and apply the published formulas.", "caveats": ["The ground state's runs didn't search the filling of the open d or f shell, so a state of lower energy, perhaps with a gap, may have been missed.", "Its ground states have the 4f electrons of Sm in the valence, without multiplets, so a moment is a spin moment alone. The real Sm²⁺ ion has no moment in its ground state, since its orbital moment cancels its spin. So the magnetic order here isn't real, though in our tests with r²SCAN+U it moved the gap by 0.5 eV."]}, "structure": {"cell": {"a": 6.269}, "sites": [["Sm", "4a", 0, 0, 0], ["Te", "4b", 0.5, 0.5, 0.5]], "relaxed_in": "LDA", "starting_structure": "a measured one from the Crystallography Open Database"}, "values": {"longitudinal_sound_speed_of_a_polycrystal_in_km/s": null, "shear_sound_speed_of_a_polycrystal_in_km/s": null, "Debye_mean_of_the_sound_speeds_in_km/s": null, "highest_sound_speed_in_any_direction_in_km/s": null, "lowest_sound_speed_in_any_direction_in_km/s": null, "acoustic_impedance_of_a_polycrystal_in_MRayl": null, "Debye_temperature_from_the_elastic_constants_in_K": null, "least_lattice_thermal_conductivity_at_300_K_by_Cahill's_model_in_W/(m_K)": null, "lattice_thermal_conductivity_at_300_K_by_Slack's_formula_in_W/(m_K)": null}, "notes_on_the_results": {"notes": ["Sound, from the elastic constants by the DFT code's LDA: not settled. A strained cell lies 3.0 meV per atom lower than it would if its stress were linear in the strain, so the stresses give no reliable elastic constants. That can happen where a strain lets an open shell's orbitals or spins settle into another state, or where the crystal is near an instability."]}, "run_times": {"this_calculation": ["LDA relaxation in a fixed cell for the elastic constants, 2 runs (2 atoms, 19×19×19 k-mesh, spin-polarised, 1 step): 24 to 49 s each on 16 vCPUs.", "LDA relaxation in a fixed cell for the elastic constants (2 atoms, 19×19×19 k-mesh, spin-polarised, 1 step): 22 s on 4 vCPUs (AMD EPYC).", "Together these used 21 vCPU-minutes."]}}